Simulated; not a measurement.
{"property": "core-level binding energies and their shifts (XPS)", "surface": "bare Mo(110)", "species": "SiMe3Cl (chlorotrimethylsilane), after a reaction on the surface. It is split into C3H9Si (bonded to the surface's Mo) and Cl (bonded to the surface's Mo). Within the adsorbate 1 Si–Cl bond opened.", "structure_from": "r²SCAN+rVV10 in our DFT code relaxed it, after a search with a learned potential. That search was for the whole adsorbate and met this product on the way, so other products may lie lower, and the barrier to it wasn't calculated. In that functional it lies at -2.64 eV from the clean slab and the free adsorbate.", "series": ["Core levels of the products of the adsorption of trimethylsilyl compounds, Me3SiX, on bare Mo(110), changing the group X", "Core levels of the products of the adsorption of the methylchlorosilanes on bare Mo(110), changing the number of Cl", "Core levels of the products of the adsorption of SiMe3Cl on the close-packed faces of bare metals, changing the metal", "Core levels of the products of the adsorption of SiMe3Cl on the metals, nitrides and oxides that meet in selective deposition, changing the surface"], "slab": "The slab was cut from the bulk crystal, with 4 atomic layers. The lowest 2 are held at the bulk's places. Here its cell has 64 Mo, Si, 3 C, 9 H and Cl in all, on 1.12 nm², which makes 0.89 of the added species per nm².", "definition": "A binding energy is the energy that takes one electron out of that atom's core shell, with the other electrons relaxed and the nuclei held, as in the main line of an X-ray photoelectron spectrum (XPS). It counts from the Fermi level. For a shift from a gas, the clean face's work function is added. A shift is this line less the other, so that a positive one is a higher binding energy. Its initial-state part is the change in the depth of the shell's Kohn–Sham level without a hole, and its final-state part is the rest, which is negative where the hole is better screened. Satellites, multiplets and vibrations are left out.", "method": "Plane-wave PAW DFT in VASP 6.6.1, in r²SCAN, RPBE and PBEsol, all on that one structure, with a cutoff of 450 eV, real-space projectors, Gaussian smearing of 0.15 eV, a Γ-centred 3×3 mesh, and the Coulomb kernel cut off across the vacuum. The PAW files are Mo_sv, Si_GW, C, H and Cl_GW. Each energy is the difference of two self-consistent total energies, with and without the hole (ΔSCF). The hole is spherical and has no spin, and the rest of the core is frozen. The runs have no spin. The electron goes to the Fermi level. Our own classical correction, for a charge and its mirror image with the calculated dipole, takes out the repulsion of the hole's periodic images. Charges are Bader's, from critic2, and count the hole's own. They're only a rough guide to a shift, since a hole makes its atom's basin swell, and the border between two atoms of one element moves easily. So a species' gain of Bader electrons overstates what the hole draws from the slab, most of all where its atom is bonded to the surface. A bond here is a distance within about 0.4 Å of the sum of two covalent radii. For H that is 0.3 Å, so a line's fragment may be named without an H that bridges to the surface.", "scale": "The calculation gives only differences, so each functional is made to match one measured line of each element, which no shift depends on: Si 2p3/2 at 107.1 eV in SiH4 gas (our estimate from the 107.3 eV that Ozaki et al., 2016 give for Si 2p, which we take for the doublet's centre); Cl 2p3/2 at 207.39 eV in HCl gas (as given by Beach, 1985); C 1s at 290.84 eV in CH4 gas (as given by Wang and Chong, 2025); Mo 3d5/2 at 227.9 eV from the Fermi level in molybdenum (as given by the X-Ray Data Booklet).", "known_errors": "Our lab check was on faces of metals, clean and with atoms or small molecules. r²SCAN missed 19 measured shifts of the substrate's own top atoms by 0.07 eV on average, or 20% of their mean size (RPBE by 0.06 eV and PBEsol by 0.06 eV), and by 0.1 at most, and had the right sign in 15 of the 15 of 0.2 eV or more. It missed 34 binding energies by 0.20 eV on average, or 0.05% (RPBE by 0.26 eV and PBEsol by 0.27 eV), and by 0.7 at most. In a change of those from one species or surface to another it missed by 0.29 eV, or 23% of the changes' mean size. That met our own marks. It had no case like this one, with such a species on this sort of substrate, so these values' errors may be larger. On the molecules by which we chose the PAW files, r²SCAN's shifts differed on average from those of all-electron PySCF, whose whole core relaxes, by 0.18 eV for Si (7%; 6 molecules; 0.11 eV in the final-state part alone), 0.09 eV for Cl (3%; 7 molecules; 0.03 eV in the final-state part alone), 0.05 eV for C (1%; 10 molecules; 0.03 eV in the final-state part alone) and 0.17 eV for Mo (3%; 4 molecules; 0.04 eV in the final-state part alone). In tests on Al, Cu or Ru, a line moved by 0.02 eV on average and 0.07 at most with the holes twice as far apart, at the same coverage (6 holes, in PBEsol); by 0.01 eV on average and 0.02 at most with a finer k-mesh (6 holes, in PBEsol); by 0.04 eV on average and 0.14 at most with a cutoff of 600 eV and exact projectors (6 holes, in r²SCAN). At the top of a tall species the holes' distance moved one by 0.11 eV. No thicker slab of a metal was tested. No shift of a surface species from a free molecule was checked against measurements, and such a one also has the error of the face's vacuum level. The lines are for this coverage, and include the field of the species in the other cells. In three PBEsol tests outside metals, a quarter of the coverage moved a line by 0.14 to 0.37 eV, or 14 to 27% of the species' change to the vacuum level. A line also depends on its structure: bonds 0.02 Å shorter moved one molecule's Hf 4f by 0.22 eV.", "substrate": {"about": "Its own lines are of a hole in a supercell of 64 atoms of the bulk crystal, at the slab's calculated lattice. The scales' crystals have lattices of their own, so even a pure metal's line can differ a little from the one that sets its scale.", "binding_energy_eV": {"Mo 3d5/2": {"r²SCAN": 227.9, "RPBE": 227.9, "PBEsol": 227.9}}, "clean_face's_work_function_eV": {"r²SCAN": 4.63, "RPBE": 4.45, "PBEsol": 4.74}, "work_function_with_the_species_in_r²SCAN_eV": 3.93}, "lines": [{"line": "Si 2p3/2", "atom": "Si1", "which_is": "Si in C3H9Si, bonded to 3 C, and to 3 Mo of the surface", "atoms_like_it_with_itself": 1, "bond_lengths_ang": {"C": [1.89, 1.92, 1.92], "surface Mo": [2.64, 2.73, 2.75]}, "height_over_the_clean_face's_outermost_heavy_atom_ang": 2.2, "binding_energy_eV": {"r²SCAN": 99.81, "RPBE": 99.85, "PBEsol": 99.89}, "shifts": [{"from": "free SiMe3Cl's Si bonded to 3 C and Cl", "eV": {"r²SCAN": -2.47, "RPBE": -2.51, "PBEsol": -2.27}, "initial-state_part_in_r²SCAN_eV": 0.34, "final-state_part_in_r²SCAN_eV": -2.81}], "in_r²SCAN": {"bader_charge_without_and_with_the_hole_e": [1.74, 0.9], "species'_gain_of_bader_electrons_with_the_hole": 0.88, "correction_for_the_hole's_images_already_included_eV": -0.01}}, {"line": "Cl 2p3/2", "atom": "Cl2", "which_is": "Cl, bonded to 3 Mo of the surface", "atoms_like_it_with_itself": 1, "bond_lengths_ang": {"surface Mo": [2.51, 2.58, 2.58]}, "height_over_the_clean_face's_outermost_heavy_atom_ang": 1.9, "binding_energy_eV": {"r²SCAN": 199.43, "RPBE": 199.45, "PBEsol": 199.49}, "shifts": [{"from": "free SiMe3Cl's Cl bonded to Si", "eV": {"r²SCAN": -1.26, "RPBE": -1.36, "PBEsol": -1.09}, "initial-state_part_in_r²SCAN_eV": 1.97, "final-state_part_in_r²SCAN_eV": -3.23}], "in_r²SCAN": {"bader_charge_without_and_with_the_hole_e": [-0.67, -0.13], "species'_gain_of_bader_electrons_with_the_hole": 0.51, "correction_for_the_hole's_images_already_included_eV": 0.0}}, {"line": "C 1s", "atom": "C3", "which_is": "C in C3H9Si, bonded to 3 H and Si, and to Mo of the surface", "atoms_like_it_with_itself": 2, "bond_lengths_ang": {"H": [1.09, 1.09, 1.13], "Si": [1.92], "surface Mo": [2.62]}, "height_over_the_clean_face's_outermost_heavy_atom_ang": 2.7, "binding_energy_eV": {"r²SCAN": 283.96, "RPBE": 283.99, "PBEsol": 284.0}, "shifts": [{"from": "free SiMe3Cl's C bonded to 3 H and Si", "eV": {"r²SCAN": -1.55, "RPBE": -1.68, "PBEsol": -1.45}, "initial-state_part_in_r²SCAN_eV": 1.31, "final-state_part_in_r²SCAN_eV": -2.86}], "in_r²SCAN": {"bader_charge_without_and_with_the_hole_e": [-0.76, -1.4], "species'_gain_of_bader_electrons_with_the_hole": 0.59, "correction_for_the_hole's_images_already_included_eV": -0.02}}, {"line": "C 1s", "atom": "C4", "which_is": "C in C3H9Si, bonded to 3 H and Si", "atoms_like_it_with_itself": 1, "bond_lengths_ang": {"H": [1.09, 1.09, 1.1], "Si": [1.89]}, "height_over_the_clean_face's_outermost_heavy_atom_ang": 3.5, "binding_energy_eV": {"r²SCAN": 283.82, "RPBE": 283.86, "PBEsol": 283.85}, "shifts": [{"from": "free SiMe3Cl's C bonded to 3 H and Si", "eV": {"r²SCAN": -1.7, "RPBE": -1.81, "PBEsol": -1.61}, "initial-state_part_in_r²SCAN_eV": 0.64, "final-state_part_in_r²SCAN_eV": -2.34}], "in_r²SCAN": {"bader_charge_without_and_with_the_hole_e": [-0.73, -1.4], "species'_gain_of_bader_electrons_with_the_hole": 0.58, "correction_for_the_hole's_images_already_included_eV": -0.07}}, {"line": "Mo 3d5/2", "atom": "Mo5", "which_is": "surface Mo bonded to H and 10 Mo, and to C and Si of the species", "atoms_like_it_with_itself": 2, "bond_lengths_ang": {"H": [2.12], "Mo": "2.69 to 3.17", "species C": [2.63], "species Si": [2.73]}, "height_over_the_clean_face's_outermost_heavy_atom_ang": 0.1, "binding_energy_eV": {"r²SCAN": 227.82, "RPBE": 227.8, "PBEsol": 227.81}, "shifts": [{"from": "the substrate's own line", "eV": {"r²SCAN": -0.08, "RPBE": -0.1, "PBEsol": -0.09}, "initial-state_part_in_r²SCAN_eV": 0.04, "final-state_part_in_r²SCAN_eV": -0.12}], "in_r²SCAN": {"bader_charge_without_and_with_the_hole_e": [0.13, -0.32], "correction_for_the_hole's_images_already_included_eV": 0.0}}, {"line": "Mo 3d5/2", "atom": "Mo6", "which_is": "surface Mo bonded to 10 Mo, and to Si of the species", "atoms_like_it_with_itself": 1, "bond_lengths_ang": {"Mo": "2.64 to 3.18", "species Si": [2.64]}, "height_over_the_clean_face's_outermost_heavy_atom_ang": 0.0, "binding_energy_eV": {"r²SCAN": 227.62, "RPBE": 227.62, "PBEsol": 227.62}, "shifts": [{"from": "the substrate's own line", "eV": {"r²SCAN": -0.27, "RPBE": -0.28, "PBEsol": -0.28}, "initial-state_part_in_r²SCAN_eV": -0.19, "final-state_part_in_r²SCAN_eV": -0.08}], "in_r²SCAN": {"bader_charge_without_and_with_the_hole_e": [0.05, -0.41], "correction_for_the_hole's_images_already_included_eV": 0.0}}, {"line": "Mo 3d5/2", "atom": "Mo7", "which_is": "surface Mo bonded to 10 Mo, and to Cl of the species", "atoms_like_it_with_itself": 3, "bond_lengths_ang": {"Mo": "2.66 to 3.15", "species Cl": [2.58]}, "height_over_the_clean_face's_outermost_heavy_atom_ang": 0.0, "binding_energy_eV": {"r²SCAN": 227.73, "RPBE": 227.72, "PBEsol": 227.73}, "shifts": [{"from": "the substrate's own line", "eV": {"r²SCAN": -0.16, "RPBE": -0.18, "PBEsol": -0.17}, "initial-state_part_in_r²SCAN_eV": -0.01, "final-state_part_in_r²SCAN_eV": -0.15}], "in_r²SCAN": {"bader_charge_without_and_with_the_hole_e": [0.1, -0.32], "correction_for_the_hole's_images_already_included_eV": 0.0}}], "agreement_of_the_functionals": {"shifts_whose_sign_they_agree_on": 6, "shifts_whose_sign_they_disagree_on": 0, "other_shifts_within_0.1_eV_of_zero_in_one_or_more": 1, "their_mean_span": "0.14 eV, or 13% of the shifts' mean size"}, "clean_face's_top_atoms'_binding_energies_in_r²SCAN_eV": ["Mo bonded to 10 Mo, 0.0 Å deep: 227.71", "Mo bonded to 14 Mo, 2.1 Å deep: 228.03"], "structure": {"about": "In Å, with z along the outward normal. The atoms with lines are numbered, and the rest of the species and the slab's nearest atoms follow.", "cell_ang": [[10.891, 0.0, 0.0], [-3.63, 10.268, 0.0], [0.0, 0.0, 22.0]], "atoms": ["Si1 0.00 0.00 0.00", "Cl2 -0.60 4.29 -0.27", "C3 1.71 0.69 0.52", "C4 -1.20 0.80 1.23", "Mo5 -0.26 -1.74 -2.10", "Mo6 -1.17 0.83 -2.22", "Mo7 -0.26 5.98 -2.18", "C -0.02 -1.85 0.52", "H 0.89 -2.06 1.08", "H -0.89 -2.01 1.15", "H -0.08 -2.70 -0.21", "H -0.84 0.58 2.25", "H -1.26 1.88 1.11", "H -2.20 0.38 1.13", "H 1.55 1.61 1.10", "H 2.20 -0.06 1.15", "H 2.53 0.97 -0.20", "Mo 1.57 0.86 -2.09", "Mo 0.73 3.38 -2.19", "Mo -2.08 3.42 -2.19", "Mo -2.06 -0.46 -4.34", "Mo -0.24 2.13 -4.33", "Mo 0.61 -4.28 -2.25", "Mo -1.12 8.50 -2.25", "Mo -1.15 4.68 -4.35", "Mo -3.87 0.84 -2.22", "Mo 0.67 7.27 -4.37", "Mo -6.58 0.84 -2.24", "Mo -1.15 -3.01 -4.35", "Mo -3.00 -1.72 -2.22", "Mo 0.66 -0.44 -4.35", "Mo 2.49 5.98 -2.22", "Mo -2.06 7.26 -4.34", "Mo -2.98 2.11 -4.37", "Mo 1.56 4.69 -4.34", "Mo 1.57 8.53 -2.21", "Mo -2.07 -4.31 -2.22", "Mo 3.39 3.42 -2.22"]}, "run_times": ["the ground state of a slab in VASP, in PBEsol and then RPBE and then r²SCAN (78 atoms): 2,498 s on 16 vCPUs (Intel Xeon).", "a core hole of a slab in VASP, in PBEsol and then RPBE and then r²SCAN, 7 runs (78 atoms): 2,162 to 4,276 s each on 16 vCPUs (AMD EPYC, Intel Xeon)."]}